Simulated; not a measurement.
{"formula": "C9H8S3", "space_group": "P2_12_12_1", "property": "refractive index and optical absorption", "method": {"name": "r²SCAN+rVV10 by independent particles, moved to HSE06's gap, without excitons, local fields, phonons or spin–orbit coupling", "program": "dft", "known_error": "In our tests on three crystals of molecules or rare-gas atoms the refractive index was 6 to 9% too high, partly because their relaxed cells are denser than the measured ones."}, "notes": ["Local fields, which are strong in a molecule or a molecular ion, would lower the index most along its bonds, and can halve the birefringence.", "The onsets rest on HSE06's gap, which is too narrow in such crystals, and leave out excitons, which lower a real edge and so take back much of that error, or reverse it. In our two tests, that gap lay 0.3 and 0.4 eV above the measured edge of absorption.", "Coordinates of k are in the reciprocal axes of the conventional cell.", "The remaining notes are on the crystal's structure and ground state.", "In a crystal of molecules, the gap in r²SCAN+rVV10 was typically 35 to 45% narrower than by G₀W₀ in our tests."], "structure": {"cell": {"a": 5.519, "b": 10.077, "c": 16.128}, "sites": [["C", "4a", 0.0674, 0.112, 0.4314], ["C", "4a", 0.0761, 0.8138, 0.6337], ["C", "4a", 0.0798, 0.25, 0.4283], ["C", "4a", 0.0798, 0.3439, 0.1935], ["C", "4a", 0.1038, 0.8217, 0.1099], ["C", "4a", 0.1267, 0.5452, 0.1048], ["C", "4a", 0.1299, 0.3958, 0.106], ["C", "4a", 0.1907, 0.382, 0.6438], ["C", "4a", 0.2012, 0.2446, 0.6458], ["H", "4a", -0.0032, 0.3562, 0.0624], ["H", "4a", 0.0385, 0.4327, 0.6722], ["H", "4a", 0.1147, 0.8437, 0.2945], ["H", "4a", 0.0561, 0.1886, 0.6746], ["H", "4a", 0.0969, 0.9294, 0.1114], ["H", "4a", 0.1697, 0.405, 0.2403], ["H", "4a", 0.2093, 0.0562, 0.4621], ["H", "4a", 0.2318, 0.3007, 0.4566], ["S", "4a", 0.0758, 0.6714, 0.5734], ["S", "4a", 0.1295, 0.4313, 0.8773], ["S", "4a", 0.1891, 0.1753, 0.2042]], "relaxed_in": "r²SCAN+rVV10", "starting_structure": "a measured one from the Crystallography Open Database"}, "values": {"refractive_index_at_long_wavelengths": 1.97, "electronic_permittivity": 3.86, "refractive_index_at_589_nm": 2.06, "refractive_index_at_589_nm_by_polarisation": {"along a": 2.13, "along b": 2.18, "along c": 1.86}, "birefringence_at_long_wavelengths": 0.278, "birefringence_at_589_nm": 0.322, "abbe_number": 12, "onset_of_direct_absorption_at_1_per_μm_eV": 3.33, "onset_above_band_gap_eV": 0.01, "onset_of_direct_absorption_at_10_per_μm_eV": 3.4, "direct_absorption_at_589_nm_per_μm": 0, "efficiency_of_an_ideal_solar_cell_0.5_μm_thick_by_direct_absorption_percent": 2.1}, "ground_state": {"method": "r²SCAN+rVV10", "program": "dft", "energy_above_hull_meV_per_atom": 149, "magnetic_order": "none"}, "notes_on_the_results": {"notes": ["Every transition is moved up by 0.76 eV, which makes the least direct gap 3.33 eV, as in HSE06. That is also its band gap, to within 0.02 eV.", "The transition across r²SCAN+rVV10's least direct gap, at the zone-boundary point k = (0.5, 0, 0), is weak: its Kane energy 2|p|²/m is 0.13 eV, as a mean over polarisations (0.01 along a, 0.27 along b and 0.11 along c). Several states lie at each end, and the Kane energy is summed over those at one end. The first transition at that point whose mean Kane energy is 1 eV or more lies 0.20 eV higher. But absorption is strong just above that gap, so the transition across the least direct gap doesn't describe the edge.", "Up to 10 eV, the mean ε₂, smoothed by 0.1 eV, has 5 peaks, of which the lowest in energy and the most prominent are 3.5 at 3.6 eV, 2.3 at 4.6 eV, 3.7 at 6.2 eV and 2.2 at 8.2 eV."]}, "run_times": {"this_property": ["HSE06 single point with band energies (80 atoms, 8 k-points, bands at 5 k-points): 62 s on 32 vCPUs (Intel Xeon).", "r²SCAN+rVV10 single point with independent-particle optics (80 atoms, 24 k-points, 12-point k-mesh for the optics, 331 bands, k·p interpolation between the k-points): 62 s on 16 vCPUs (Intel Xeon).", "r²SCAN+rVV10 single point with independent-particle optics (80 atoms, 24 k-points, 1 k-point for the optics, 116 empty bands): 56 s on 16 vCPUs (Intel Xeon).", "Together these used 65 vCPU-minutes."]}}